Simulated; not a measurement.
{"formula": "C4H8AgNO2S", "space_group": "P2_12_12_1", "property": "effective masses", "method": {"name": "r²SCAN+rVV10 without spin–orbit coupling or phonons, as the bare bands' conductivity masses, averaged over each edge's carriers at 300 K", "program": "The DFT code and BoltzTraP2 26.3.1"}, "notes": ["The layers lie in the ab plane.", "A carrier's mass is the harmonic mean over directions.", "The distance to the next band is the least at one k-point, among the states within 0.1 eV of the edge.", "A density-of-states mass gives the effective density of states at 300 K, and can lie under the conductivity mass where a band isn't parabolic.", "Coordinates of k are in the reciprocal axes of the conventional cell.", "The remaining notes are on the crystal's structure and ground state.", "r²SCAN+rVV10 puts Cu's and Ag's filled d levels too high, so such a compound's gap is typically 0.6 to 1.1 eV too narrow, and can close."], "caution": "Some of these results are doubtful; see the notes after them.", "structure": {"cell": {"a": 5.01, "b": 5.61, "c": 22.752}, "sites": [["Ag", "4a", -0.0189, 0.1033, 0.3318], ["C", "4a", 0.0313, 0.9169, 0.9579], ["C", "4a", 0.0268, 0.0357, 0.6762], ["C", "4a", 0.1056, 0.3, 0.8425], ["C", "4a", 0.2036, 0.3337, 0.9056], ["O", "4a", 0.0956, 0.6791, 0.7921], ["O", "4a", 0.2389, 0.9339, 0.1552], ["N", "4a", 0.1764, 0.7712, 0.3037], ["H", "4a", 0.0405, 0.3975, 0.9332], ["H", "4a", 0.0831, 0.7673, 0.9863], ["H", "4a", 0.0488, 0.6613, 0.659], ["H", "4a", 0.038, 0.6378, 0.3027], ["H", "4a", 0.0688, 0.3501, 0.5813], ["H", "4a", 0.099, 0.5395, 0.5184], ["H", "4a", 0.134, 0.536, 0.4061], ["H", "4a", 0.2459, 0.2127, 0.7625], ["S", "4a", 0.162, 0.9307, 0.4404]], "relaxed_in": "r²SCAN+rVV10", "starting_structure": "a measured one from the Crystallography Open Database"}, "values": {"electron_mass_mₑ": 5.3, "electron_masses_by_direction_mₑ": {"along c": 3.8, "along a": 6.1, "along b": 7.1}, "electron_mass_within_layers_mₑ": 6.5, "electron_density_of_states_mass_mₑ": 8.3, "effective_density_of_conduction_states_at_300_K_per_cm3": 6e+20, "conduction_bottom_at": "near k = (0, 0.35, 0)", "distance_to_the_next_conduction_band_eV": 0.0, "hole_mass_mₑ": 3.9, "hole_masses_by_direction_mₑ": {"along b": 2.6, "along a": 3.6, "along c": 9.1}, "hole_mass_within_layers_mₑ": 3.0, "hole_density_of_states_mass_mₑ": 3.4, "effective_density_of_valence_states_at_300_K_per_cm3": 1.6e+20, "valence_top_at": "Γ", "distance_to_the_next_valence_band_eV": 0.0}, "ground_state": {"method": "r²SCAN+rVV10", "program": "dft", "energy_above_hull_meV_per_atom": 172, "magnetic_order": "none"}, "notes_on_the_results": {"notes": ["HSE06 puts the conduction bottom near k = (0.24, 0, 0), so the electrons' masses may differ from these."], "on_the_method": {"known_error": "We have no test on bands as narrow as its electrons' and holes', whose masses depend strongly on the functional, and whose real carriers often hop as small polarons."}}, "run_times": {"this_property": ["r²SCAN+rVV10 single point with band energies, 6 runs (68 atoms, 18 k-points): from 11 s (bands at 1 k-point) to 4.8 min (bands at 320 k-points) on 16 vCPUs (AMD EPYC), summing to 11 min.", "BoltzTraP2, band interpolation and Boltzmann transport (68 atoms, 11 bands, 396 irreducible k-points): 6 s on 4 vCPUs (AMD EPYC).", "Together these used 3.1 vCPU-hours."]}}